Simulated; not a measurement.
{"formula": "La6GeP4", "space_group": "Cmcm", "property": "magnetic ground state among collinear orders", "method": {"name": "r²SCAN+rVV10", "program": "dft", "known_error": "On metals with no moment on V to Ni or in an f shell in our tests, it told rightly whether a magnet has a net moment or is an antiferromagnet in 4 of 7, gave moments to 7 of 18 that have no magnetic order, and made weak magnets' moments several times too large. Its competing phases and elements may have used any of our builds. Put on one zero, their energies agreed within 0.13 meV per atom in nine of ten, but about one magnetic run in fifty ended in another state."}, "notes": ["The moments are spins alone, and a site's is that within a sphere whose radius is about 0.4 of its atom's shortest bond.", "A label such as La2 counts that element's sites, in the structure's order."], "caution": "Some of these results are doubtful; see the notes after them.", "structure": {"cell": {"a": 4.272, "b": 13.966, "c": 21.511}, "sites": [["La", "4a", 0, 0, 0], ["La", "4c", 0, 0.1804, 0.25], ["La", "8f", 0, 0.2751, 0.5826], ["La", "8f", 0, 0.4531, 0.1641], ["Ge", "4c", 0, 0.8377, 0.25], ["P", "8f", 0, 0.0897, 0.1271], ["P", "8f", 0, 0.3623, 0.043]], "relaxed_in": "r²SCAN+rVV10", "starting_structure": "a calculated one from the Alexandria database"}, "values": {"magnetic_order": "antiferromagnetic", "kind_of_order_is_decided_in_this_method": true, "net_moment_μB_per_formula_unit": 0.0, "site_moments_μB": {"La2": [0.08, -0.08], "La3": [0.01, -0.01], "La4": [0.05, -0.05], "Ge": [0.02, -0.02]}, "list_of_orders": [{"order": "the ground state's order (spins opposed in none of the La4–La4 pairs at 4.27 Å, all at 7.18 Å and none of the La2–La2 pairs at 7.30 Å)", "energy_meV_per_magnetic_atom": -1.5}, {"order": "spins opposed in none of the La4–La4 pairs at 4.27 Å, half at 7.18 Å and none of the La2–La2 pairs at 7.30 Å", "energy_meV_per_magnetic_atom": -1.5}, {"order": "parallel spins", "energy_meV_per_magnetic_atom": 0}]}, "ground_state": {"method": "r²SCAN+rVV10", "program": "dft", "energy_above_hull_meV_per_atom": 3}, "notes_on_the_results": {"notes": ["By their coarse meshes of k-points, the list's energies can be several meV off.", "Spins are parallel out to 6.01 Å, and opposed in all of the La4–La4 pairs at 7.18 Å and in none of the La2–La2 pairs at 7.30 Å. Each spin is spread over several atoms or lies between them. The spin density's absolute value adds up to 0.88 μB per formula unit, and the moments within atomic spheres, without their signs, to 0.21. The state that counts as parallel spins has a net moment of 0.78 μB per formula unit. DFT often gives a metal weak moments that the real one lacks, so this one's may not be real.", "This is the lowest state found from 17 collinear starts. The list's distances and energies, per magnetic atom, are from rougher runs with fewer k-points, on the structure relaxed from parallel spins. With the full k-points, and relaxed only where that promised a gain, this state lies 1.7 meV per magnetic atom below parallel spins. Relaxing this order promised next to no gain, so its structure is the one to which the parallel start relaxed. Most of the moment lies outside the spheres of the atoms that count as magnetic, so these energies aren't couplings between those atoms' spins. The list leaves out the starts that lost their opposed spins, or that were compared only on other k-points, and some higher states. On the structure relaxed from parallel spins, this order lies 1.7 meV per magnetic atom below them with the full k-points, and 1.8 below them with a finer mesh. The atoms that count as magnetic here are half of the La.", "Another opposed order of its spins, which wasn't relaxed, may lie as low, and would have somewhat different moments and bands."]}}